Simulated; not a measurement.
{"material": "amorphous Ti₀.₈Ta₀.₂O₂.₁ on Si", "family": "amorphous insulators on silicon, germanium and other cubic channels", "design": {"channel": "Si", "host": "Ti", "guest": "Ta", "share": 0.2, "nitrogen": 0}, "what": "one periodic stack of amorphous Ti₀.₈Ta₀.₂O₂.₁ and Si(001), with two interfaces", "formula": "Ta8Ti32O100Si88", "method": "A stack is periodic, with two abrupt interfaces on Si(001), and has no native oxide, interlayer, hydrogen or fixed charge. The insulator has just enough extra anions to take the electrons of the faces' cut bonds. The insulator was melted and quenched between the faces by the learned potential PET-MAD, with every mass set to 25 u, under restraints that keep the channel whole, its back bonds free of anions, the anions apart and the film unpolarised. Then r²SCAN relaxed it for up to about eight steps at one k-point, with the channel's inner planes held, and lined up the two sides by the potentials at their atoms. The insulator's edges are medians over 6 cells of the glass alone, which PET-MAD quenched and r²SCAN relaxed. They are from PBE0 with 1/ε∞ of exact exchange, in one snapshot of PET-MAD's zero-point and 300 K vibrations. The channel's edges are HSE06's at r²SCAN's lattice, with the valence edge raised as spin–orbit coupling raises r²SCAN's. The code is our DFT code, but for the channel's lattice and spin–orbit shift and the glass's ε∞, which are VASP's.", "check_against_measurements": {"summary": "This method failed its check, against internal photoemission from one group on 12 channels and photoemission from seven groups on silicon. Between channels, a change in the insulator's conduction edge over the channel's valence edge was 0.68 eV off (root mean square), where 0.5 was allowed and predicting no change gives 0.70. A change of insulator was 0.69 eV off for electrons, against 0.64, and 0.87 for holes, against 0.92. Without silica, both were about twice as far off as predicting no change. Against internal photoemission, the conduction edges of insulators other than silica lay 0.5 eV too low on silicon, on average, and 0.5 eV too high on germanium. Barriers for holes were 0.7 eV too high on average, and Al₂O₃'s and HfO₂'s on silicon 0.9 to 2.3 eV too high. Nine of the alloy channels weren't compared, SiGe among them. The channel's gap, which the barrier for electrons subtracts, is unchecked, as are the density, the permittivity and the bonds.", "properties": {}}, "caveats": ["The potential feels no long-range field, and it sets where the ions near the interface end up, and so the interface's dipole. Melting eight pairs again in r²SCAN moved their mean barriers by up to 0.7 eV, and the standard errors leave that out.", "A stack has a gap if r²SCAN gives it over 0.3 eV at its one k-point. The others are averaged in, and the mean is unsound if they are the majority.", "By our own rule, a cell is partly crystallised if its cations' strongest Bragg peak is over half a perfect crystal's. Glassy ones have 0.15 to 0.4 of it, and some lie between.", "The hybrid's gaps of these glasses can miss those of real films by about 2 eV either way. Silica's is 9.9 eV against a measured 8.9 (Afanas'ev and Stesmans, 2000)."], "against_photoemission": "This very pair wasn't compared. In the check's TiO₂ on Si, the barrier for holes is 1.13 eV above one group's measured value. This design may miss by another amount.", "this_stack": {"electron_barrier_ev": 0.826, "hole_barrier_ev": 2.921, "r2scan_gap_at_one_k_point_ev": 0.457}, "mean_of_all_stacks": {"electron_barrier_ev": 0.343, "hole_barrier_ev": 3.406, "percent_with_a_gap": 50.0}, "partly_crystallised": false, "strongest_bragg_peak_of_the_cations": 0.205, "mean_atom_of_the_channel_faces": {"bonds_to_insulator_anions": 2.062, "bonds_to_insulator_cations": 0.0, "bonds_along_the_face": 0.0, "share_with_under_four_bonds": 0.0}, "largest_force_left_ev_angstrom": 0.06, "quench_ps": 13.8, "structure_from_learned_potential": {"lattice_angstrom": [[10.88, 0.0, 0.0], [0.0, 10.88, 0.0], [0.0, 0.0, 31.502]], "sites_fractional": [["Si", 0.0202, 0.0144, 0.434], ["Si", 0.227, 0.2233, 0.4336], ["Si", 0.0103, 0.5161, 0.4307], ["Si", 0.2206, 0.7187, 0.427], ["Si", 0.5159, 0.0117, 0.429], ["Si", 0.723, 0.2164, 0.4303], ["Si", 0.5041, 0.5229, 0.4313], ["Si", 0.737, 0.7032, 0.4367], ["Si", 0.1206, 0.3679, 0.3907], ["Si", 0.3719, 0.1225, 0.3885], ["Si", 0.1195, 0.8727, 0.3885], ["Si", 0.371, 0.6237, 0.3852], ["Si", 0.6153, 0.3696, 0.3915], ["Si", 0.8746, 0.1177, 0.3898], ["Si", 0.6338, 0.8643, 0.393], ["Si", 0.871, 0.6168, 0.3861], ["Si", 0.9959, 0.2476, 0.3462], ["Si", 0.2482, 0.9962, 0.3456], ["Si", 0.9946, 0.7487, 0.3451], ["Si", 0.2452, 0.4929, 0.3455], ["Si", 0.4955, 0.249, 0.3456], ["Si", 0.7494, 0.9934, 0.3468], ["Si", 0.5019, 0.7523, 0.3461], ["Si", 0.7431, 0.4913, 0.3458], ["Si", 0.125, 0.125, 0.3022], ["Si", 0.375, 0.375, 0.3022], ["Si", 0.125, 0.625, 0.3022], ["Si", 0.375, 0.875, 0.3022], ["Si", 0.625, 0.125, 0.3022], ["Si", 0.875, 0.375, 0.3022], ["Si", 0.625, 0.625, 0.3022], ["Si", 0.875, 0.875, 0.3022], ["Si", 0.0, 0.0, 0.259], ["Si", 0.25, 0.25, 0.259], ["Si", 0.0, 0.5, 0.259], ["Si", 0.25, 0.75, 0.259], ["Si", 0.5, 0.0, 0.259], ["Si", 0.75, 0.25, 0.259], ["Si", 0.5, 0.5, 0.259], ["Si", 0.75, 0.75, 0.259], ["Si", 0.125, 0.375, 0.2158], ["Si", 0.375, 0.125, 0.2158], ["Si", 0.125, 0.875, 0.2158], ["Si", 0.375, 0.625, 0.2158], ["Si", 0.625, 0.375, 0.2158], ["Si", 0.875, 0.125, 0.2158], ["Si", 0.625, 0.875, 0.2158], ["Si", 0.875, 0.625, 0.2158], ["Si", 0.0, 0.25, 0.1727], ["Si", 0.25, 0.0, 0.1727], ["Si", 0.0, 0.75, 0.1727], ["Si", 0.25, 0.5, 0.1727], ["Si", 0.5, 0.25, 0.1727], ["Si", 0.75, 0.0, 0.1727], ["Si", 0.5, 0.75, 0.1727], ["Si", 0.75, 0.5, 0.1727], ["Si", 0.125, 0.125, 0.1295], ["Si", 0.375, 0.375, 0.1295], ["Si", 0.125, 0.625, 0.1295], ["Si", 0.375, 0.875, 0.1295], ["Si", 0.625, 0.125, 0.1295], ["Si", 0.875, 0.375, 0.1295], ["Si", 0.625, 0.625, 0.1295], ["Si", 0.875, 0.875, 0.1295], ["Si", 0.9939, 0.0072, 0.0861], ["Si", 0.2473, 0.2513, 0.084], ["Si", 0.997, 0.5031, 0.0843], ["Si", 0.2467, 0.7543, 0.091], ["Si", 0.5004, 0.9986, 0.0851], ["Si", 0.7466, 0.2583, 0.0869], ["Si", 0.4978, 0.5016, 0.0873], ["Si", 0.7479, 0.7518, 0.0829], ["Si", 0.1176, 0.3738, 0.0395], ["Si", 0.3721, 0.1214, 0.0417], ["Si", 0.1318, 0.882, 0.049], ["Si", 0.3697, 0.6334, 0.0491], ["Si", 0.6176, 0.3794, 0.0423], ["Si", 0.8624, 0.1321, 0.0433], ["Si", 0.6234, 0.8778, 0.0379], ["Si", 0.8769, 0.6319, 0.0379], ["Si", 0.9665, 0.2655, 0.9978], ["Si", 0.2703, 0.9715, 0.0016], ["Si", 0.0216, 0.761, 0.0039], ["Si", 0.2212, 0.5391, 0.0075], ["Si", 0.5117, 0.2352, 0.0031], ["Si", 0.7197, 0.0363, 0.9964], ["Si", 0.4718, 0.7626, 0.0015], ["Si", 0.7967, 0.5056, 0.9828], ["O", 0.1241, 0.6486, 0.9872], ["O", 0.0013, 0.1705, 0.9593], ["O", 0.0662, 0.5597, 0.6138], ["O", 0.793, 0.5596, 0.7558], ["O", 0.0678, 0.3028, 0.6753], ["O", 0.7681, 0.2594, 0.4769], ["O", 0.5247, 0.6204, 0.5919], ["Ti", 0.9269, 0.9557, 0.5348], ["O", 0.7042, 0.9436, 0.8563], ["O", 0.5294, 0.1385, 0.8777], ["O", 0.272, 0.766, 0.4731], ["O", 0.3087, 0.7576, 0.5628], ["Ta", 0.3573, 0.8606, 0.5119], ["O", 0.5805, 0.4348, 0.7376], ["O", 0.0179, 0.8857, 0.5757], ["O", 0.8528, 0.2362, 0.6371], ["Ta", 0.4065, 0.8513, 0.9022], ["O", 0.9404, 0.4858, 0.4744], ["O", 0.4959, 0.6729, 0.9602], ["O", 0.2646, 0.9908, 0.532], ["O", 0.7243, 0.2998, 0.5615], ["Ti", 0.6262, 0.9279, 0.5635], ["Ti", 0.1765, 0.2237, 0.6355], ["Ti", 0.7385, 0.8523, 0.6648], ["O", 0.2121, 0.0993, 0.7228], ["O", 0.4343, 0.4067, 0.5686], ["Ti", 0.7102, 0.8132, 0.8188], ["O", 0.424, 0.5009, 0.4743], ["Ti", 0.0674, 0.0839, 0.8323], ["O", 0.4508, 0.4592, 0.6611], ["Ta", 0.8769, 0.5886, 0.8805], ["O", 0.2071, 0.5678, 0.6953], ["O", 0.4053, 0.0169, 0.76], ["O", 0.28, 0.28, 0.4768], ["O", 0.0611, 0.9712, 0.7843], ["O", 0.92, 0.0831, 0.7188], ["O", 0.9974, 0.594, 0.8357], ["Ti", 0.9079, 0.6559, 0.7298], ["Ti", 0.5288, 0.5542, 0.695], ["Ti", 0.4313, 0.6926, 0.802], ["O", 0.5198, 0.8235, 0.536], ["Ta", 0.4359, 0.7639, 0.6029], ["Ti", 0.2269, 0.7342, 0.6863], ["Ti", 0.8785, 0.5808, 0.5199], ["O", 0.6645, 0.6014, 0.6648], ["O", 0.1118, 0.7749, 0.6488], ["O", 0.0583, 0.6573, 0.7577], ["O", 0.7378, 0.2709, 0.7045], ["Ta", 0.8541, 0.2632, 0.8439], ["O", 0.3787, 0.7273, 0.6576], ["Ti", 0.8808, 0.9915, 0.7666], ["Ti", 0.0362, 0.0125, 0.9411], ["O", 0.7549, 0.6858, 0.8546], ["Ti", 0.3721, 0.157, 0.8526], ["O", 0.62, 0.1105, 0.4469], ["O", 0.2687, 0.7193, 0.8082], ["O", 0.5645, 0.246, 0.6293], ["O", 0.7753, 0.0078, 0.9489], ["O", 0.4232, 0.3024, 0.8186], ["Ti", 0.7588, 0.393, 0.7511], ["Ti", 0.3725, 0.1618, 0.7157], ["Ta", 0.8855, 0.2644, 0.579], ["O", 0.2394, 0.8436, 0.7294], ["O", 0.4342, 0.9489, 0.6025], ["O", 0.4236, 0.6008, 0.7447], ["O", 0.455, 0.4804, 0.8985], ["O", 0.1743, 0.0563, 0.6248], ["Ti", 0.4168, 0.3379, 0.6176], ["O", 0.0283, 0.2469, 0.8452], ["Ti", 0.9149, 0.2376, 0.6984], ["O", 0.9193, 0.3399, 0.7437], ["O", 0.7321, 0.0125, 0.6494], ["O", 0.1252, 0.1172, 0.4452], ["Ti", 0.2266, 0.9839, 0.7613], ["O", 0.4577, 0.3351, 0.9691], ["Ti", 0.2988, 0.045, 0.5873], ["O", 0.3496, 0.9879, 0.876], ["O", 0.2257, 0.3973, 0.6239], ["Ti", 0.4305, 0.4331, 0.7687], ["Ti", 0.1707, 0.6281, 0.9228], ["Ti", 0.6471, 0.2217, 0.5174], ["O", 0.8412, 0.7416, 0.6227], ["O", 0.0449, 0.0082, 0.8837], ["O", 0.211, 0.5342, 0.8764], ["O", 0.9436, 0.4191, 0.5553], ["O", 0.7054, 0.0033, 0.7634], ["O", 0.6254, 0.8132, 0.613], ["Ti", 0.5628, 0.9537, 0.7415], ["Ti", 0.6598, 0.1664, 0.6645], ["O", 0.2168, 0.4561, 0.5331], ["O", 0.9719, 0.9555, 0.4783], ["O", 0.8998, 0.1161, 0.549], ["O", 0.654, 0.4689, 0.998], ["O", 0.7395, 0.3191, 0.8021], ["O", 0.0095, 0.6529, 0.914], ["Ti", 0.3684, 0.3865, 0.5117], ["O", 0.2556, 0.7638, 0.9153], ["O", 0.599, 0.8503, 0.6986], ["O", 0.2474, 0.4653, 0.8001], ["O", 0.2945, 0.2731, 0.8832], ["O", 0.6006, 0.0778, 0.5453], ["O", 0.5112, 0.2898, 0.5025], ["O", 0.7743, 0.8932, 0.5429], ["O", 0.1952, 0.0127, 0.959], ["O", 0.2846, 0.5183, 0.9595], ["O", 0.8078, 0.6989, 0.4819], ["Ti", 0.1132, 0.4335, 0.5741], ["O", 0.3205, 0.2052, 0.5853], ["O", 0.8888, 0.1016, 0.8107], ["O", 0.9555, 0.5499, 0.6885], ["O", 0.8525, 0.8051, 0.7054], ["O", 0.2339, 0.0984, 0.8168], ["O", 0.3354, 0.2158, 0.6629], ["O", 0.4626, 0.534, 0.8209], ["O", 0.1185, 0.6173, 0.4401], ["Ta", 0.3383, 0.4261, 0.855], ["O", 0.791, 0.5667, 0.9363], ["Ti", 0.1389, 0.604, 0.8043], ["O", 0.54, 0.1023, 0.7024], ["Ti", 0.0012, 0.7362, 0.6034], ["Ta", 0.6596, 0.0442, 0.9006], ["O", 0.5626, 0.8037, 0.784], ["O", 0.856, 0.4199, 0.8711], ["O", 0.5502, 0.9239, 0.9259], ["Ti", 0.4623, 0.4978, 0.9531], ["O", 0.4696, 0.7596, 0.8585], ["O", 0.0715, 0.263, 0.5883], ["O", 0.6105, 0.1376, 0.9803], ["O", 0.989, 0.864, 0.9673], ["O", 0.8478, 0.8275, 0.7896], ["O", 0.7779, 0.1775, 0.8866], ["O", 0.4428, 0.9513, 0.4691], ["O", 0.7542, 0.5714, 0.5613], ["O", 0.6143, 0.6183, 0.4432], ["Ti", 0.6882, 0.6412, 0.6065], ["O", 0.9903, 0.6669, 0.5469], ["Ti", 0.0978, 0.4826, 0.6662], ["O", 0.8771, 0.3777, 0.9806], ["O", 0.3617, 0.31, 0.7395], ["O", 0.3725, 0.8689, 0.9824]]}, "structure_after_r2scan": {"lattice_angstrom": [[10.88, 0.0, 0.0], [0.0, 10.88, 0.0], [0.0, 0.0, 31.502]], "sites_fractional": [["Si", 0.0247, 0.0174, 0.4336], ["Si", 0.2331, 0.2234, 0.4336], ["Si", 0.0143, 0.5176, 0.4305], ["Si", 0.224, 0.7197, 0.4267], ["Si", 0.5208, 0.0128, 0.4273], ["Si", 0.7271, 0.2182, 0.4294], ["Si", 0.5092, 0.5246, 0.4305], ["Si", 0.7406, 0.7049, 0.4359], ["Si", 0.125, 0.3686, 0.3917], ["Si", 0.3744, 0.1224, 0.3881], ["Si", 0.1223, 0.8737, 0.3889], ["Si", 0.3741, 0.6247, 0.3851], ["Si", 0.6187, 0.3711, 0.3914], ["Si", 0.8783, 0.1193, 0.3895], ["Si", 0.6372, 0.8644, 0.3926], ["Si", 0.8742, 0.6173, 0.3861], ["Si", 0.9993, 0.2497, 0.3462], ["Si", 0.2491, 0.9971, 0.3453], ["Si", 0.9966, 0.7501, 0.3451], ["Si", 0.2467, 0.4942, 0.3455], ["Si", 0.4973, 0.2503, 0.3454], ["Si", 0.7515, 0.995, 0.3464], ["Si", 0.5037, 0.7532, 0.3457], ["Si", 0.7451, 0.4932, 0.3454], ["Si", 0.125, 0.125, 0.3022], ["Si", 0.375, 0.375, 0.3022], ["Si", 0.125, 0.625, 0.3022], ["Si", 0.375, 0.875, 0.3022], ["Si", 0.625, 0.125, 0.3022], ["Si", 0.875, 0.375, 0.3022], ["Si", 0.625, 0.625, 0.3022], ["Si", 0.875, 0.875, 0.3022], ["Si", 0.0, 0.0, 0.259], ["Si", 0.25, 0.25, 0.259], ["Si", 0.0, 0.5, 0.259], ["Si", 0.25, 0.75, 0.259], ["Si", 0.5, 0.0, 0.259], ["Si", 0.75, 0.25, 0.259], ["Si", 0.5, 0.5, 0.259], ["Si", 0.75, 0.75, 0.259], ["Si", 0.125, 0.375, 0.2158], ["Si", 0.375, 0.125, 0.2158], ["Si", 0.125, 0.875, 0.2158], ["Si", 0.375, 0.625, 0.2158], ["Si", 0.625, 0.375, 0.2158], ["Si", 0.875, 0.125, 0.2158], ["Si", 0.625, 0.875, 0.2158], ["Si", 0.875, 0.625, 0.2158], ["Si", 0.0, 0.25, 0.1727], ["Si", 0.25, 0.0, 0.1727], ["Si", 0.0, 0.75, 0.1727], ["Si", 0.25, 0.5, 0.1727], ["Si", 0.5, 0.25, 0.1727], ["Si", 0.75, 0.0, 0.1727], ["Si", 0.5, 0.75, 0.1727], ["Si", 0.75, 0.5, 0.1727], ["Si", 0.125, 0.125, 0.1295], ["Si", 0.375, 0.375, 0.1295], ["Si", 0.125, 0.625, 0.1295], ["Si", 0.375, 0.875, 0.1295], ["Si", 0.625, 0.125, 0.1295], ["Si", 0.875, 0.375, 0.1295], ["Si", 0.625, 0.625, 0.1295], ["Si", 0.875, 0.875, 0.1295], ["Si", 0.9964, 0.0049, 0.0863], ["Si", 0.248, 0.2507, 0.0843], ["Si", 0.999, 0.502, 0.0839], ["Si", 0.249, 0.7517, 0.0907], ["Si", 0.5016, 0.9973, 0.0852], ["Si", 0.7493, 0.2566, 0.0867], ["Si", 0.5002, 0.5, 0.0876], ["Si", 0.7506, 0.7499, 0.0828], ["Si", 0.1204, 0.3724, 0.0389], ["Si", 0.373, 0.1209, 0.0422], ["Si", 0.1332, 0.8797, 0.0487], ["Si", 0.3731, 0.63, 0.0488], ["Si", 0.6202, 0.3783, 0.043], ["Si", 0.8663, 0.129, 0.0434], ["Si", 0.6254, 0.8755, 0.0381], ["Si", 0.8807, 0.6307, 0.0371], ["Si", 0.9703, 0.2615, 0.9977], ["Si", 0.2745, 0.969, 0.0021], ["Si", 0.0279, 0.7577, 0.0024], ["Si", 0.2264, 0.5366, 0.0062], ["Si", 0.514, 0.2349, 0.004], ["Si", 0.7218, 0.0346, 0.9972], ["Si", 0.4752, 0.7588, 0.0013], ["Si", 0.8018, 0.501, 0.9824], ["O", 0.1325, 0.6482, 0.9875], ["O", 0.0078, 0.167, 0.9594], ["O", 0.0817, 0.5652, 0.6128], ["O", 0.8084, 0.561, 0.7562], ["O", 0.0827, 0.3063, 0.6754], ["O", 0.7765, 0.2576, 0.4761], ["O", 0.5333, 0.6248, 0.5937], ["Ti", 0.9358, 0.9606, 0.5348], ["O", 0.7101, 0.9432, 0.8555], ["O", 0.5387, 0.1391, 0.8799], ["O", 0.2778, 0.7687, 0.4725], ["O", 0.3196, 0.7639, 0.5627], ["Ta", 0.3656, 0.863, 0.5107], ["O", 0.5977, 0.4382, 0.7384], ["O", 0.0297, 0.8911, 0.5751], ["O", 0.8647, 0.2419, 0.6372], ["Ta", 0.4093, 0.855, 0.9008], ["O", 0.9447, 0.4879, 0.4747], ["O", 0.4998, 0.6692, 0.9603], ["O", 0.2754, 0.9942, 0.5311], ["O", 0.7369, 0.309, 0.5621], ["Ti", 0.6347, 0.9331, 0.5629], ["Ti", 0.1903, 0.2262, 0.6357], ["Ti", 0.7528, 0.8555, 0.6646], ["O", 0.2248, 0.1023, 0.721], ["O", 0.4447, 0.4097, 0.5683], ["Ti", 0.7215, 0.8114, 0.819], ["O", 0.4272, 0.5024, 0.4732], ["Ti", 0.0791, 0.0857, 0.832], ["O", 0.4625, 0.4623, 0.6612], ["Ta", 0.886, 0.585, 0.88], ["O", 0.2204, 0.5712, 0.6945], ["O", 0.4172, 0.0169, 0.7586], ["O", 0.2911, 0.2775, 0.4767], ["O", 0.0721, 0.9756, 0.7831], ["O", 0.9346, 0.0879, 0.7186], ["O", 0.0064, 0.5995, 0.836], ["Ti", 0.9202, 0.6555, 0.7286], ["Ti", 0.5459, 0.5508, 0.6976], ["Ti", 0.4405, 0.6978, 0.7991], ["O", 0.53, 0.8278, 0.5353], ["Ta", 0.4472, 0.7711, 0.6023], ["Ti", 0.2319, 0.7401, 0.6861], ["Ti", 0.8846, 0.5876, 0.5192], ["O", 0.6804, 0.6041, 0.665], ["O", 0.1128, 0.7787, 0.6499], ["O", 0.0679, 0.6591, 0.757], ["O", 0.7502, 0.2736, 0.705], ["Ta", 0.8623, 0.259, 0.844], ["O", 0.3777, 0.7468, 0.6555], ["Ti", 0.8942, 0.993, 0.766], ["Ti", 0.0463, 0.0103, 0.9404], ["O", 0.7633, 0.6839, 0.8545], ["Ti", 0.3818, 0.1637, 0.8516], ["O", 0.6234, 0.1132, 0.4441], ["O", 0.2752, 0.724, 0.8068], ["O", 0.579, 0.2492, 0.6292], ["O", 0.7773, 0.0053, 0.9502], ["O", 0.4416, 0.2949, 0.8177], ["Ti", 0.7666, 0.3947, 0.7519], ["Ti", 0.3878, 0.1624, 0.7144], ["Ta", 0.8981, 0.2696, 0.5794], ["O", 0.2452, 0.8476, 0.7292], ["O", 0.4519, 0.9573, 0.6007], ["O", 0.4403, 0.6159, 0.742], ["O", 0.4643, 0.4768, 0.8975], ["O", 0.1902, 0.0597, 0.6237], ["Ti", 0.4305, 0.3441, 0.6183], ["O", 0.0377, 0.246, 0.845], ["Ti", 0.9285, 0.243, 0.6993], ["O", 0.9316, 0.3425, 0.7443], ["O", 0.7468, 0.0158, 0.6495], ["O", 0.1291, 0.1198, 0.446], ["Ti", 0.2383, 0.9898, 0.7604], ["O", 0.4621, 0.3319, 0.9689], ["Ti", 0.3138, 0.0511, 0.5857], ["O", 0.3529, 0.9929, 0.8762], ["O", 0.238, 0.4002, 0.6233], ["Ti", 0.4263, 0.4432, 0.7685], ["Ti", 0.1827, 0.6238, 0.9199], ["Ti", 0.6608, 0.2302, 0.5185], ["O", 0.8533, 0.7469, 0.6226], ["O", 0.0561, 0.0075, 0.8833], ["O", 0.2263, 0.5398, 0.8727], ["O", 0.9561, 0.4238, 0.556], ["O", 0.7193, 0.0096, 0.7602], ["O", 0.637, 0.8166, 0.6125], ["Ti", 0.5766, 0.955, 0.7406], ["Ti", 0.6748, 0.1704, 0.6645], ["O", 0.2274, 0.4582, 0.5322], ["O", 0.9761, 0.9581, 0.4781], ["O", 0.909, 0.1215, 0.5489], ["O", 0.6602, 0.4636, 0.9989], ["O", 0.7494, 0.3163, 0.8024], ["O", 0.0176, 0.6376, 0.916], ["Ti", 0.379, 0.3864, 0.5109], ["O", 0.2591, 0.7662, 0.9148], ["O", 0.6112, 0.8528, 0.6974], ["O", 0.255, 0.4688, 0.7955], ["O", 0.3036, 0.2787, 0.881], ["O", 0.6137, 0.083, 0.5438], ["O", 0.5262, 0.2981, 0.5015], ["O", 0.7853, 0.896, 0.544], ["O", 0.2045, 0.0128, 0.9589], ["O", 0.2884, 0.5139, 0.9581], ["O", 0.8126, 0.7044, 0.4812], ["Ti", 0.1257, 0.4364, 0.5736], ["O", 0.3335, 0.2103, 0.5834], ["O", 0.8979, 0.1002, 0.8109], ["O", 0.9674, 0.5498, 0.6872], ["O", 0.8644, 0.8082, 0.7057], ["O", 0.2429, 0.1018, 0.8151], ["O", 0.3494, 0.2192, 0.661], ["O", 0.4758, 0.5439, 0.8199], ["O", 0.1216, 0.6195, 0.4407], ["Ta", 0.355, 0.4283, 0.8493], ["O", 0.7941, 0.5611, 0.936], ["Ti", 0.1506, 0.6073, 0.8042], ["O", 0.5537, 0.1032, 0.7008], ["Ti", 0.0111, 0.741, 0.6022], ["Ta", 0.6655, 0.0421, 0.9005], ["O", 0.5794, 0.8087, 0.7833], ["O", 0.8676, 0.4171, 0.8704], ["O", 0.553, 0.9243, 0.926], ["Ti", 0.4679, 0.4941, 0.9514], ["O", 0.4747, 0.7693, 0.8568], ["O", 0.0839, 0.2663, 0.5884], ["O", 0.6143, 0.1375, 0.9827], ["O", 0.9986, 0.8593, 0.965], ["O", 0.8591, 0.8328, 0.7903], ["O", 0.788, 0.1744, 0.8873], ["O", 0.4515, 0.9542, 0.4685], ["O", 0.7638, 0.575, 0.5614], ["O", 0.6187, 0.6193, 0.4439], ["Ti", 0.6979, 0.644, 0.6073], ["O", 0.9988, 0.672, 0.5459], ["Ti", 0.1117, 0.4864, 0.6652], ["O", 0.8804, 0.372, 0.9802], ["O", 0.3799, 0.3063, 0.7381], ["O", 0.3755, 0.8655, 0.9839]]}, "definitions": "The barrier for holes is the channel's valence edge less the insulator's, and that for electrons is the insulator's conduction edge less the channel's. By our own rule, the glass's valence edge passes over one filled level for every 20 anions, which in oxides usually puts it 0.2 to 0.7 eV under the highest, and with nitrogen can put it further. Its conduction edge passes over up to as many empty levels that are spread over fewer than ten atoms.", "run_times": ["r²SCAN and HSE06 on the channel's crystal in our DFT code (8 atoms): 26 s on 16 vCPUs (Intel Xeon).", "melt, quench and vibrations of the glass with PET-MAD, 6 runs (93 atoms): 1,829 to 2,070 s each on 4 vCPUs (AMD EPYC).", "r²SCAN relaxation of the glass in our DFT code, 6 runs (93 atoms): 192 to 493 s each on 16 vCPUs (AMD EPYC, Intel Xeon).", "levels of the glass in our DFT code, once with HSE06 and twice with dielectric-dependent PBE0, 6 runs (93 atoms): 245 to 669 s each on 16 vCPUs (AMD EPYC, Intel Xeon).", "melt and quench of the insulator on the channel with PET-MAD, 10 runs (228 atoms): 620 to 2,081 s each on 16 vCPUs (AMD EPYC, Intel Xeon).", "r²SCAN relaxation of the stack in our DFT code, 10 runs (228 atoms): 152 to 495 s each on 16 vCPUs (AMD EPYC, Intel Xeon)."]}